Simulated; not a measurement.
{"formula": "ReI3", "space_group": "P2_1/m", "property": "electric field gradients and quadrupole couplings", "method": {"name": "r²SCAN+rVV10", "program": "dft", "known_error": "In our tests on 74 crystals, 83 quadrupole couplings of various elements lay typically 10% from the measured ones, and within 25% four times in five, though small ones can be far off."}, "notes": ["The gradients are for atoms at rest. Vzz is the tensor's principal value of largest size. A coupling is the size of eQVzz/h, for the isotope's tabulated quadrupole moment Q (Stone, IAEA, INDC(NDS)-0833, 2021). A site's number counts its element's sites in the structure's order. The gradients are calculated with harder PAW data than usual, which can change the gradients at elements other than Re by about a tenth.", "Spin–orbit coupling is left out, which can move the gradients at and beside Re and I. In our tests it moved some heavy elements' by next to nothing, and Bi's in Bi₂Se₃ by over half."], "caution": "Some of these results are doubtful; see the notes after them.", "values": {"sites": {"Re1": {"Vzz_1e21_V_per_m2": 24.8, "asymmetry": 0.21, "Vzz_axis": "along c", "isotope": "187Re", "quadrupole_coupling_size_MHz": 1163, "highest_NQR_line_MHz": 346}, "Re2": {"Vzz_1e21_V_per_m2": 8.35, "asymmetry": 0.6, "Vzz_axis": "at 38° to its shortest bond (to Re)", "isotope": "187Re", "quadrupole_coupling_size_MHz": 392, "highest_NQR_line_MHz": 111}, "I1": {"Vzz_1e21_V_per_m2": -66.4, "asymmetry": 0.88, "isotope": "127I", "quadrupole_coupling_size_MHz": 1105, "highest_NQR_line_MHz": 298}, "I2": {"Vzz_1e21_V_per_m2": 48.7, "asymmetry": 0.5, "isotope": "127I", "quadrupole_coupling_size_MHz": 810, "highest_NQR_line_MHz": 233}, "I3": {"Vzz_1e21_V_per_m2": 48.2, "asymmetry": 0.41, "isotope": "127I", "quadrupole_coupling_size_MHz": 801, "highest_NQR_line_MHz": 233}, "I4": {"Vzz_1e21_V_per_m2": -49.7, "asymmetry": 0.92, "isotope": "127I", "quadrupole_coupling_size_MHz": 826, "highest_NQR_line_MHz": 222}, "I5": {"Vzz_1e21_V_per_m2": -70.1, "asymmetry": 0.95, "isotope": "127I", "quadrupole_coupling_size_MHz": 1167, "highest_NQR_line_MHz": 311}, "I6": {"Vzz_1e21_V_per_m2": 55.9, "asymmetry": 0.14, "isotope": "127I", "quadrupole_coupling_size_MHz": 931, "highest_NQR_line_MHz": 278}}}, "structure": {"cell": {"a": 8.826, "b": 11.366, "c": 9.31, "beta": 109.68}, "sites": [["Re", "2e", 0.1743, 0.25, 0.364], ["Re", "4f", 0.1697, 0.1411, 0.1385], ["I", "2e", 0.1546, 0.25, 0.8694], ["I", "2e", 0.4613, 0.25, 0.5634], ["I", "2e", 0.8909, 0.25, 0.3932], ["I", "4f", 0.1535, 0.5907, 0.9832], ["I", "4f", 0.1719, 0.0082, 0.3868], ["I", "4f", 0.4758, 0.0899, 0.1947]], "relaxed_in": "r²SCAN+rVV10", "starting_structure": "a calculated one from the Materials Project"}, "ground_state": {"method": "r²SCAN+rVV10", "program": "dft", "energy_above_hull_meV_per_atom": 0, "magnetic_order": "none"}, "notes_on_the_results": {"notes": ["By Löwdin's projections, Re1's d orbitals hold 5.81 electrons, and dxy + dx²−y² − (dxz + dyz)/2 − dz² is +0.09, with z along the axis of Vzz; Re2's d orbitals hold 5.85 electrons, and dxy + dx²−y² − (dxz + dyz)/2 − dz² is +0.08, with z along the axis of Vzz. These counts move charge from anions to cations, so they compare only between sites with like neighbours, and to about 0.03 electron. A positive imbalance makes Vzz more positive, but uneven p orbitals, which aren't counted, often outweigh it.", "Where the asymmetry is near 1, Vzz's sign and axis say little.", "The remaining notes are on the crystal's structure and ground state.", "At its size, the gap in r²SCAN+rVV10 is typically 20 to 40% too narrow, by our tests, and can be under half the real one."]}, "run_times": {"this_property": ["r²SCAN+rVV10 single point with electric field gradients (24 atoms, 48 k-points, 800 eV cutoff): 2.5 min on 16 vCPUs (AMD EPYC).", "r²SCAN+rVV10 single point (24 atoms, 48 k-points): 51 s on 16 vCPUs (AMD EPYC).", "Together these used 53 vCPU-minutes."]}}